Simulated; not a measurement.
{"formula": "Mg5CuGa4", "space_group": "P4/mmm", "property": "orbital make-up of the electronic states", "method": {"name": "r²SCAN, with Löwdin's projections of the states", "program": "our DFT code", "known_error": "In our tests on 61 crystals, our DFT code and VASP agreed within 0.05 eV on a centre and 1 point on a share nine times in ten, but another choice of orbitals often changes a share by 10 to 60% of itself, and typically moves a centre by 0.1 eV, or by 0.3 for an early metal's d and 0.7 for a metal's p."}, "notes": ["Our DFT code projects the states on free atoms' orbitals, made orthogonal by Löwdin's method, and our own script averages over energy, so counts and shares are approximate.", "A shell's centre is the mean energy of the middle 80% of its filled states, over all its element's atoms, and its marks are the means around their 10% and 90% points. Its count includes its share of the bonds, so a formally empty shell has one too.", "Energies are from the Fermi level, and states are counted down to −12 eV, or −17 for Ga 4s and Ga 4p. A shell may have gaps between its marks, so its centre is a mean and needn't be a level. Weight in a distant band can pull a mark far out, and the centre too.", "Densities of states are of both spins, and are converged to about 5%, except beside narrow peaks and in dips. Those at the Fermi level are averaged over about 0.1 eV, so beside a steep edge they take in its tail.", "The rest of the states lies in shells that aren't named, such as most elements' outer s, or in no orbital, as between the atoms. Most metals' empty p shells aren't projected on, so their neighbours' counts and shares take in part of that weight."], "caution": "The crystal's structure or ground state is in some doubt; see the notes after the results.", "structure": {"cell": {"a": 3.134, "c": 18.204}, "sites": [["Mg", "1a", 0, 0, 0], ["Mg", "2g", 0, 0, 0.2099], ["Mg", "2g", 0, 0, 0.4149], ["Cu", "1d", 0.5, 0.5, 0.5], ["Ga", "2h", 0.5, 0.5, 0.105], ["Ga", "2h", 0.5, 0.5, 0.3129]], "relaxed_in": "r²SCAN", "starting_structure": "a calculated one from the Alexandria database"}, "values": {"filled_shells": {"Cu 3d": {"electrons_per_atom": 9.8, "centre_eV": -3.3, "lower_mark_eV": -3.9, "upper_mark_eV": -2.7}, "Ga 4s": {"electrons_per_atom": 1.5, "centre_eV": -6.01, "lower_mark_eV": -9.0, "upper_mark_eV": -1.6}, "Ga 4p": {"electrons_per_atom": 2.8, "centre_eV": -3.06, "lower_mark_eV": -7.1, "upper_mark_eV": -0.6}}, "states_at_the_fermi_level_per_eV_per_atom": 0.33, "mean_states_per_eV_per_atom_in_ranges_from_the_fermi_level": {"−1.5 to 0 eV": 0.33, "−0.3 to 0 eV": 0.32, "0 to 0.3 eV": 0.33, "0 to 1.5 eV": 0.33}, "shares_at_the_fermi_level_percent": {"Ga 4p": 53, "Ga 4s": 12, "Cu 3d": 2, "the rest": 34}, "states_at_the_fermi_level_per_eV_per_atom_of_its_element": {"Cu 3d": 0.061, "Ga 4s": 0.096, "Ga 4p": 0.44}}, "ground_state": {"method": "r²SCAN", "program": "our DFT code", "energy_above_hull_meV_per_atom": 75, "magnetic_order": "none"}, "notes_on_the_results": {"notes": ["Within 1.5 eV of the Fermi level the density of states, per eV and atom and averaged over about 0.1 eV, is highest (0.37) at the upper end of that range. Within 1.5 eV of the Fermi level it is lowest (0.30) at −0.55 eV.", "The remaining notes are on the crystal's structure and ground state.", "The crystal's relaxation moved far from the starting structure."]}, "run_times": {"this_property": ["Our DFT code, r²SCAN single point with density of states (10 atoms, 363 k-points, 1,764-point k-mesh for the density of states): 9 s on 16 vCPUs (AMD EPYC)."]}}